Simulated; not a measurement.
{"series": "Capture at the levels of F_C–P_Si in 4H-SiC", "what_changes": "the charge", "about": "These values are gathered from the members' own records, and the series may have further members that aren't given here. A pair of members is compared in the methods that have both. The methods disagree on it if two put it in opposite orders, each by more than any stated margin, and it's otherwise too close to tell if one is within that margin. Signs are counted likewise. A percentage is null where the mean size is within the margin. Agreement between methods doesn't show that they're right.", "quantities": [{"quantity": "the level above the valence band, in eV", "methods_and_checks": ["DFT, in supercells of 120 to 224 sites, with the screened hybrid HSE06, r²SCAN with 1/ε∞ of exact exchange (DD-r²SCAN), the middle-range hybrid HISS and plain r²SCAN. Each has its own band edges and its own curves, along the line between the two charges' minima. A small v is a vacancy. HSE06's levels passed their lab check, missing 55 measured ones, mostly in Si, Ge and GaN, by 0.13 eV on average (10% of the gap), while HISS's and r²SCAN's failed it. HSE06's differences within a host missed by 0.14 eV, nearly their own mean size, its only three in oxides were about 0.4 eV too shallow, and no gate oxide or silicon nitride was checked."], "members": [{"member": "(+3/+2)", "note": "It lies on the hexagonal site of Si and the quasi-cubic site of C. Its own record has further notes. It's outside the gap in r²SCAN.", "HSE06": 0.26, "DD-r²SCAN": 0.44, "HISS": 0.57, "r²SCAN": -0.07}, {"member": "(+2/+1)", "note": "It lies on the hexagonal site of Si and the quasi-cubic site of C. Its own record has further notes.", "HSE06": 1.98, "DD-r²SCAN": 2.05, "HISS": 2.28, "r²SCAN": 1.55}, {"member": "(+1/0)", "note": "It lies on the hexagonal site of Si and the quasi-cubic site of C. Its own record has further notes.", "HSE06": 2.43, "DD-r²SCAN": 2.66, "HISS": 2.87, "r²SCAN": 2.1}], "agreement": {"margin": 0.03, "all methods": {"on_each_pair's_order": {"agree": 3, "disagree": 0}}, "DD-r²SCAN against HSE06": {"on_each_member's_sign": {"agree": 3, "disagree": 0}, "on_each_pair's_order": {"agree": 3, "disagree": 0}, "mean_difference": 0.16, "mean_absolute_difference_as_percent_of_the_mean_size": 10.3, "mean_absolute_difference_in_changes_between_members_as_percent_of_their_mean_size": 7.4}, "HISS against HSE06": {"on_each_member's_sign": {"agree": 3, "disagree": 0}, "on_each_pair's_order": {"agree": 3, "disagree": 0}, "mean_difference": 0.35, "mean_absolute_difference_as_percent_of_the_mean_size": 22.5, "mean_absolute_difference_in_changes_between_members_as_percent_of_their_mean_size": 6.5}, "r²SCAN against HSE06": {"on_each_pair's_order": {"agree": 3, "disagree": 0}, "mean_difference": -0.363, "mean_absolute_difference_as_percent_of_the_mean_size": 23.3, "mean_absolute_difference_in_changes_between_members_as_percent_of_their_mean_size": 4.6}}}, {"quantity": "the mean of the two charges' relaxation energies, in eV", "methods_and_checks": ["DFT, in supercells of 120 to 224 sites, with the screened hybrid HSE06, r²SCAN with 1/ε∞ of exact exchange (DD-r²SCAN), the middle-range hybrid HISS and plain r²SCAN. Each has its own band edges and its own curves, along the line between the two charges' minima. A small v is a vacancy. These missed their lab check: 20 in HSE06, mostly in GaN, were too large by 0.17 eV on average (53% of their mean), as an offset and not a factor, though changes within a host were good to 28%."], "members": [{"member": "(+3/+2)", "note": "It lies on the hexagonal site of Si and the quasi-cubic site of C. Its own record has further notes.", "HSE06": 0.61, "DD-r²SCAN": 0.63, "HISS": 0.68, "r²SCAN": 0.56}, {"member": "(+2/+1)", "note": "It lies on the hexagonal site of Si and the quasi-cubic site of C. Its own record has further notes.", "HSE06": 0.4, "DD-r²SCAN": 0.43, "HISS": 0.49, "r²SCAN": 0.37}, {"member": "(+1/0)", "note": "It lies on the hexagonal site of Si and the quasi-cubic site of C. Its own record has further notes. In r²SCAN the relaxation energy of F_C–P_Si(0) is from a calculated point that the curves leave out, where the carrier has partly spread.", "HSE06": 0.82, "DD-r²SCAN": 0.86, "HISS": 0.95, "r²SCAN": 0.75}], "agreement": {"margin": 0.03, "all methods": {"on_each_member's_sign": {"agree": 3, "disagree": 0}, "on_each_pair's_order": {"agree": 3, "disagree": 0}}, "DD-r²SCAN against HSE06": {"on_each_member's_sign": {"agree": 3, "disagree": 0}, "on_each_pair's_order": {"agree": 3, "disagree": 0}, "mean_difference": 0.03, "mean_absolute_difference_as_percent_of_the_mean_size": 4.9, "mean_absolute_difference_in_changes_between_members_as_percent_of_their_mean_size": 4.8}, "HISS against HSE06": {"on_each_member's_sign": {"agree": 3, "disagree": 0}, "on_each_pair's_order": {"agree": 3, "disagree": 0}, "mean_difference": 0.0967, "mean_absolute_difference_as_percent_of_the_mean_size": 15.8, "mean_absolute_difference_in_changes_between_members_as_percent_of_their_mean_size": 14.3}, "r²SCAN against HSE06": {"on_each_member's_sign": {"agree": 3, "disagree": 0}, "on_each_pair's_order": {"agree": 3, "disagree": 0}, "mean_difference": -0.05, "mean_absolute_difference_as_percent_of_the_mean_size": 8.2, "mean_absolute_difference_in_changes_between_members_as_percent_of_their_mean_size": 9.5}}}, {"quantity": "the classical barrier to capturing an electron, in eV, where the level is in the gap and the curves give one under 2.5", "methods_and_checks": ["DFT, in supercells of 120 to 224 sites, with the screened hybrid HSE06, r²SCAN with 1/ε∞ of exact exchange (DD-r²SCAN), the middle-range hybrid HISS and plain r²SCAN. Each has its own band edges and its own curves, along the line between the two charges' minima. A small v is a vacancy. These missed their lab check: half of 16 in HSE06 were 0.12 to 2.3 eV where the measured activation energy is under 0.09, so a high one doesn't show that the real capture is slow."], "members": [{"member": "(+3/+2)", "note": "It lies on the hexagonal site of Si and the quasi-cubic site of C. Its own record has further notes. HSE06's is over 2.5."}, {"member": "(+2/+1)", "note": "It lies on the hexagonal site of Si and the quasi-cubic site of C. Its own record has further notes. HSE06's, HISS's and r²SCAN's rest on an extended curve."}, {"member": "(+1/0)", "note": "It lies on the hexagonal site of Si and the quasi-cubic site of C. Its own record has further notes. DD-r²SCAN's, HISS's and r²SCAN's rest on an extended curve.", "HSE06": 0.04, "HISS": 0.05, "r²SCAN": 0.0}]}, {"quantity": "the classical barrier to capturing a hole, in eV, where the level is in the gap and the curves give one under 2.5", "methods_and_checks": ["DFT, in supercells of 120 to 224 sites, with the screened hybrid HSE06, r²SCAN with 1/ε∞ of exact exchange (DD-r²SCAN), the middle-range hybrid HISS and plain r²SCAN. Each has its own band edges and its own curves, along the line between the two charges' minima. A small v is a vacancy. These missed their lab check: half of 16 in HSE06 were 0.12 to 2.3 eV where the measured activation energy is under 0.09, so a high one doesn't show that the real capture is slow."], "members": [{"member": "(+3/+2)", "note": "It lies on the hexagonal site of Si and the quasi-cubic site of C. Its own record has further notes.", "HSE06": 0.06, "DD-r²SCAN": 0.02, "HISS": 0.01}, {"member": "(+2/+1)", "note": "It lies on the hexagonal site of Si and the quasi-cubic site of C. Its own record has further notes."}, {"member": "(+1/0)", "note": "It lies on the hexagonal site of Si and the quasi-cubic site of C. Its own record has further notes. In HSE06 the carrier moves to other atoms on the way to the valence band, and the curves follow it."}]}]}